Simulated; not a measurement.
{"formula": "Ba3ScPu2O9", "space_group": "P3m1", "property": "Bader charges", "method": {"name": "r²SCAN+U (U = 1 eV on Pu), with Bader's analysis of the density", "program": "our DFT code", "known_error": "In our tests on over 100 crystals, our DFT code's and VASP's mean charges of an element differed by 0.01 e in the median, and by about 0.3 e at most, in perchlorates, where our DFT code's match a calculation with all the electrons."}, "notes": ["Sites are numbered by element in the order of the structure's list, and are given only where an element's atoms differ by 0.05 e or more.", "A Bader charge is not an oxidation state: in a salt it's usually smaller, and in an alloy it also counts how the atoms share the space.", "Our own script averages the atoms' charges, and gives any maximum of the density on a bond between two like atoms of a non-metal or metalloid to those atoms.", "The values leave out spin–orbit coupling.", "The remaining notes are on the crystal's structure and ground state.", "r²SCAN+U can choose the wrong magnetic order, or give one to a crystal that really has none.", "With a U, an order of the f orbitals can distort a crystal far more than it really does."], "caution": "The crystal's structure or ground state is in some doubt; see the notes after the results.", "values": {"mean_charges_e": {"Ba": 1.59, "Sc": 2.1, "Pu": 2.47, "O": -1.31}, "charges_of_unlike_sites_e": {"Pu1": 2.38, "Pu2": 2.55, "O1": -1.35, "O2": -1.27, "O3": -1.3}, "mean_basin_volumes_Å3": {"Ba": 23.8, "Sc": 8.3, "Pu": 14.7, "O": 14.4}}, "structure": {"cell": {"a": 6.061, "c": 7.49}, "sites": [["Ba", "1a", 0, 0, 0], ["Ba", "1b", "1/3", "2/3", 0.3416], ["Ba", "1c", "2/3", "1/3", 0.6526], ["Sc", "1a", 0, 0, 0.5005], ["Pu", "1b", "1/3", "2/3", 0.8222], ["Pu", "1c", "2/3", "1/3", 0.1726], ["O", "3d", 0.1635, 0.8365, 0.6568], ["O", "3d", 0.5023, 0.4977, 0.0055], ["O", "3d", 0.8336, 0.1664, 0.3328]], "relaxed_in": "r²SCAN+U (U = 1 eV on Pu)", "starting_structure": "a calculated one from the Alexandria database"}, "ground_state": {"method": "r²SCAN+U", "program": "our DFT code", "energy_above_hull_meV_per_atom": 19, "magnetic_order": "ferrimagnetic", "kind_of_order_is_decided_in_this_method": false}, "notes_on_the_results": {"notes": ["The remaining notes are on the crystal's structure and ground state.", "The crystal's structure is within 0.1 Å of space group P-3m1.", "The crystal's relaxation began in space group P-3m1 with 15 atoms in the primitive cell, and didn't keep that symmetry.", "The ground state's moments on plutonium are the spins alone, without the orbital moments that spin–orbit coupling brings. The real moments on plutonium, and their order, may be quite different, or they may vanish.", "The magnetic order is undecided, since the lowest states are too close to rank with confidence."]}, "run_times": {"this_property": ["Our DFT code, r²SCAN+U single point with Bader charges (15 atoms, 144 k-points, spin-polarised): 1.7 min on 4 vCPUs (Intel Xeon)."]}}